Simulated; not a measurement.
{"formula": "Zn5Te4S", "space_group": "Imm2", "property": "Pockels effect", "method": {"name": "r²SCAN perturbation theory for χ⁽²⁾, the Raman tensors and the Born charges, and r²SCAN+rVV10 finite displacements for the vibrations at Γ, in a clamped cell at 0 K and at low optical frequency", "program": "The DFT code, with our own scripts for combining those by Veithen, Gonze and Ghosez's formula", "known_error": "In our tests on three crystals whose gaps in r²SCAN are under 1.5 eV, CdSe's r was 0.9 times the measured one, GaAs's 1.4 times, and CuCl's had the wrong sign."}, "notes": ["r is in Voigt's notation, with x, y and z along a, b and c. Symmetry gives the entries that aren't listed, and all change sign in the inverted crystal.", "Each largest value is over all polarisations of the light and directions of the field. The field's sense, which isn't given, is the one that makes r positive, and its parts' signs follow that.", "A field E changes the refractive index n by −n³rE/2.", "The values leave out spin–orbit coupling.", "The remaining notes are on the crystal's structure and ground state.", "The gap in r²SCAN+rVV10 is typically 20 to 30% too narrow, by our tests.", "With spin–orbit coupling a gap in r²SCAN+rVV10 is usually too narrow, so it needn't be nearer the real one than the gap without."], "structure": {"cell": {"a": 4.204, "b": 21.059, "c": 5.909}, "sites": [["Zn", "2a", 0, 0, 0], ["Zn", "4d", 0, 0.2007, 0.0522], ["Zn", "4d", 0, 0.4113, 0.0535], ["Te", "4d", 0, 0.0953, 0.2894], ["Te", "4d", 0, 0.3048, 0.2916], ["S", "2b", 0, 0.5, 0.2928]], "relaxed_in": "r²SCAN+rVV10", "starting_structure": "a calculated one, made by putting other elements into a structure from the Materials Project or the Crystallography Open Database and relaxing it with the learned potential PET-OMat"}, "values": {"largest_r_pm_per_V": 3.75, "largest_n3r_pm_per_V": 76.8, "largest_n3r_over_the_permittivity_along_the_field_pm_per_V": 7.5, "of_the_largest_r": {"light_polarised": "at θ = 53° from z and φ = 90° from x", "field": "at θ = 58° from z and φ = 90° from x", "electrons_part_pm_per_V": 3.66, "ions_part_pm_per_V": 0.09, "clamped_permittivity_along_the_field": 10.3, "vibrations_that_give_most": [{"frequency_cm-1": 180, "part_pm_per_V": -0.13, "kinetic_energy": "62% on Zn and 38% on Te"}, {"frequency_cm-1": 301, "part_pm_per_V": 0.11, "kinetic_energy": "80% on S and 19% on Zn"}, {"frequency_cm-1": 175, "part_pm_per_V": -0.07, "kinetic_energy": "58% on Zn and 42% on Te"}]}, "r_pm_per_V": {"r42": -3.31, "r23": -3.07, "r13": 2.94, "r51": 2.9, "r33": -0.07}, "electrons_parts_pm_per_V": {"r42": -3.15, "r23": -3.11, "r13": 2.65, "r51": 2.67, "r33": -0.23}, "ions_parts_pm_per_V": {"r42": -0.16, "r23": 0.05, "r13": 0.29, "r51": 0.23, "r33": 0.16}, "refractive_indices_for_light_polarised": {"along a": 2.735, "along b": 2.742, "along c": 2.726}}, "ground_state": {"method": "r²SCAN+rVV10", "program": "dft", "energy_above_hull_meV_per_atom": 30, "magnetic_order": "none"}, "notes_on_the_results": {"notes": ["The electrons' response keeps r²SCAN's own gap, which is about 1.5 eV on its k-mesh, though a mesh can miss the band edges. The cell is clamped, as above its acoustic resonances, so the part that a piezoelectric strain adds is left out.", "The product n³r is largest for about the same light and field as r.", "The ratio of n³r to the clamped permittivity along the field is largest for about the same light and field as r."]}, "run_times": {"this_property": ["r²SCAN DFPT Raman tensors and χ⁽²⁾ with their ground state (10 atoms, 48 k-points, 1,500-point k-mesh for the density and further k-points of its own for the field's response): 8.3 min on 16 vCPUs (AMD EPYC).", "r²SCAN+rVV10 finite-difference Γ-point phonons with their ground state (10 atoms, 96 k-points): 2.0 min on 16 vCPUs (AMD EPYC).", "r²SCAN DFPT permittivity and Born charges with their ground state (10 atoms, 96 k-points, 432-point k-mesh for the density and further k-points of its own for the field's response): 1.8 min on 16 vCPUs (AMD EPYC).", "Together these used 3.2 vCPU-hours."]}}